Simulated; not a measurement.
{"formula": "Cs3PbCd2Br9", "space_group": "P-3m1", "property": "relaxed structure and formation energy", "method": {"name": "r²SCAN+rVV10", "program": "dft"}, "notes": ["A learned potential took the relaxation's first steps, and DFT finished it. No distortion of lower symmetry was looked for, except any that an order of spins or orbitals brings, so the crystal may be unstable against one.", "The values with spin–orbit coupling rest on a further run, with no atom moved. All the others leave it out. In our tests on four compounds of Pb, formation energies lay 0.12 eV per atom below measured enthalpies on average without the coupling, and 0.03 below with it.", "The hull is built from a list of measured and predicted phases of these elements, in the same method. Most of those were relaxed by a learned potential and then loosely by DFT, which in a few left the potential's cell as it was.", "Without spin–orbit coupling, which lowers free atoms of Tl, Pb, Bi and Po, the cohesive energy is too high.", "A label such as Cs1 counts that element's sites, in the structure's order.", "The formation energy is relative to bcc Cs, fcc Pb, hcp Cd and solid Br₂.", "Our list of phases has no other structure of this formula, so none was compared.", "With spin–orbit coupling a gap in r²SCAN+rVV10 is usually too narrow, so it needn't be nearer the real one than the gap without."], "caution": "Some of these results are doubtful; see the notes after them.", "structure": {"cell": {"a": 7.935, "c": 9.747}, "sites": [["Cs", "1a", 0, 0, 0], ["Cs", "2d", "1/3", "2/3", 0.3298], ["Pb", "1b", 0, 0, 0.5], ["Cd", "2d", "1/3", "2/3", 0.8428], ["Br", "3e", 0.5, 0, 0], ["Br", "6i", 0.1727, 0.8273, 0.6767]], "relaxed_in": "r²SCAN+rVV10", "before_relaxation": {"source": "a calculated one from the Alexandria database", "space_group": "P-3m1", "cell": {"a": 8.1, "c": 9.948}, "sites": [["Cs", "1a", 0, 0, 0], ["Cs", "2d", "1/3", "2/3", 0.3278], ["Pb", "1b", 0, 0, 0.5], ["Cd", "2d", "1/3", "2/3", 0.8415], ["Br", "3e", 0.5, 0, 0], ["Br", "6i", 0.1723, 0.8277, 0.6763]]}}, "values": {"formation_energy_eV_per_atom": -1.476, "energy_above_hull_meV_per_atom": 19, "cohesive_energy_eV_per_atom": 2.91, "band_gap_eV": 1.8, "gap_is_direct": false, "least_direct_gap_eV": 2.55, "density_g_per_cm3": 4.84, "volume_Å3_per_atom": 35.43, "magnetic_order": "none", "formation_energy_with_spin_orbit_eV_per_atom": -1.455, "band_gap_with_spin_orbit_eV": 1.68, "least_direct_gap_with_spin_orbit_eV": 2.33, "dimensions_of_bonding": 3, "is_polar": false, "nearest_neighbours_Å": {"Cd–Br": 2.74, "Pb–Br": 2.93, "Cs–Br": 3.95}, "neighbours": {"Cs1": "12 Br (6 at 3.95 and 6 at 3.97 Å) [CsBr₁₂ cuboctahedron]", "Cs2": "12 Br (3 at 3.95, 6 at 3.97 and 3 at 4.04 Å) [CsBr₁₂ cuboctahedron]", "Pb": "6 Br at 2.93 Å [PbBr₆ octahedron]", "Cd": "6 Br (3 at 2.74 and 3 at 2.76 Å) [CdBr₆ octahedron]", "Br1": "2 Cd at 2.76 Å (180° apart) and 4 Cs (2 at 3.95 and 2 at 3.97 Å)", "Br2": "1 Cd at 2.74 Å, 1 Pb at 2.93 Å (Cd–Br–Pb 180°) and 4 Cs (1 at 3.95, 2 at 3.97 and 1 at 4.04 Å)"}, "lowest_mixture_of_other_formulas": [{"formula": "CsCdBr3", "space_group": "P6_3/mmc", "share_of_atoms": 0.667, "formation_energy_eV_per_atom": -1.498, "structure_is_from": "the Materials Project"}, {"formula": "CsPbBr3", "space_group": "Pnma", "share_of_atoms": 0.333, "formation_energy_eV_per_atom": -1.491, "structure_is_from": "the Materials Project"}], "energy_above_that_mixture_meV_per_atom": 19}, "notes_on_the_results": {"notes": ["Through its 6 Br, Pb shares corners with 6 Cd. Through its 6 Br, Cd shares corners with 3 Pb and 3 Cd (Cd–Br–Cd 180°). That count leaves out Cs.", "No moments survive from a start with parallel spins.", "The band gap is indirect, from H to A. The least direct gap lies at A.", "Spin–orbit coupling narrows the gap in r²SCAN+rVV10 little, if at all. In our tests on such compounds of Pb, Bi or Po, that gap was typically 20 to 30% narrower than HSE06's, which may itself be too wide."], "on_the_method": {"known_error": "On compounds with a large volume per atom in our tests, it missed measured formation enthalpies by 0.06 eV per atom and volumes by 1.7% on average. Its competing phases and elements may have used any of our builds. Put on one zero, their energies agreed within 0.13 meV per atom in nine of ten, but about one magnetic run in fifty ended in another state."}}, "run_times": {"relaxation_and_ground_state": ["The learned potential PET-MAD, first guess at the structure, which DFT may not use (15 atoms): 11 s on 4 vCPUs (AMD EPYC).", "r²SCAN+rVV10 single point, 2 runs (15 atoms, 18 k-points): 12 s and 14 s (spin-polarised) on 4 vCPUs (Intel Xeon).", "r²SCAN+rVV10 relaxation (15 atoms, 18 k-points, 6 steps): 22 s on 4 vCPUs (Intel Xeon).", "r²SCAN+rVV10 relaxation (15 atoms, 100 k-points, 2 steps): 5 s on 16 vCPUs (AMD EPYC).", "r²SCAN+rVV10 single point with band energies, 2 runs (15 atoms, 18 k-points): 13 s (bands at 24 k-points) and 15 s (bands at 45 k-points) on 16 vCPUs (Intel Xeon).", "r²SCAN+rVV10+SOC single point with band energies, 2 runs (15 atoms, 18 k-points): 14 s (with a search for the band edges over many further k-points) and 19 s (bands at 7 k-points) on 16 vCPUs (Intel Xeon).", "Together these used 22 vCPU-minutes."]}}